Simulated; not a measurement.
{"formula": "PtCu3", "space_group": "I4/mmm", "property": "relaxed structure and formation energy", "method": {"name": "r²SCAN", "program": "our DFT code", "known_error": "On alloys and other crystals with few anions or none in our tests, it missed measured formation enthalpies by 0.05 eV per atom and volumes by 1.5% on average. Its competing phases and elements may have used any of our builds. Put on one zero, their energies agreed within 0.13 meV per atom in nine of ten, but about one magnetic run in fifty ended in another state."}, "notes": ["A learned potential took the relaxation's first steps, and DFT finished it. No distortion of lower symmetry was looked for, except any that an order of spins or orbitals brings, so the crystal may be unstable against one.", "The values with spin–orbit coupling rest on a further run, with no atom moved. All the others leave it out. In our tests on six compounds, our DFT code and VASP differed by 0.01 eV per atom on average in the coupling's effect on the formation energy.", "The hull is built from a list of measured and predicted phases of these elements, in the same method. Most of those were relaxed by a learned potential and then loosely by DFT, which in a few left the potential's cell as it was.", "In our tests the cohesive energies of 22 transition metals missed by 0.4 eV per atom on average, and a compound carries its elements' errors in proportion.", "The states at the Fermi level are averaged over about 0.1 eV.", "A label such as Cu1 counts that element's sites, in the structure's order.", "The formation energy is relative to fcc Pt and fcc Cu."], "caution": "Some of these results are doubtful; see the notes after them.", "structure": {"cell": {"a": 3.731, "c": 7.199}, "sites": [["Pt", "2a", 0, 0, 0], ["Cu", "2b", 0, 0, 0.5], ["Cu", "4d", 0, 0.5, 0.25]], "relaxed_in": "r²SCAN", "before_relaxation": {"source": "a calculated one from the Alexandria database", "space_group": "I4/mmm", "cell": {"a": 3.78, "c": 7.256}, "sites": [["Pt", "2a", 0, 0, 0], ["Cu", "2b", 0, 0, 0.5], ["Cu", "4d", 0, 0.5, 0.25]]}}, "values": {"formation_energy_eV_per_atom": -0.143, "energy_above_hull_meV_per_atom": 16, "cohesive_energy_eV_per_atom": 4.48, "band_gap_eV": 0.0, "states_at_fermi_level_per_eV_per_atom": 0.31, "unenhanced_sommerfeld_coefficient_mJ_per_K2_per_mol_of_atoms": 0.72, "density_g_per_cm3": 12.78, "volume_Å3_per_atom": 12.53, "magnetic_order": "none", "formation_energy_with_spin_orbit_eV_per_atom": -0.131, "band_gap_with_spin_orbit_eV": 0.0, "states_at_fermi_level_with_spin_orbit_per_eV_per_atom": 0.32, "dimensions_of_bonding": 3, "is_polar": false, "nearest_neighbours_Å": {"Cu–Cu": 2.59, "Pt–Cu": 2.59}, "neighbours": {"Pt": "12 Cu (8 at 2.59 and 4 at 2.64 Å) [cuboctahedron]", "Cu1": "8 Cu at 2.59 Å and 4 Pt at 2.64 Å [cuboctahedron]", "Cu2": "4 Pt at 2.59 Å and 8 Cu (4 at 2.59 and 4 at 2.64 Å) [cuboctahedron]"}, "shortest_distances_of_other_pairs_Å": {"Pt–Pt": 3.73}, "lowest_mixture_of_other_formulas": [{"formula": "Pt3Cu8", "space_group": "C2/m", "share_of_atoms": 0.846, "formation_energy_eV_per_atom": -0.146, "structure_is_from": "Alexandria"}, {"formula": "PtCu7", "space_group": "Fm-3m", "share_of_atoms": 0.154, "formation_energy_eV_per_atom": -0.088, "structure_is_from": "Alexandria"}], "energy_above_that_mixture_meV_per_atom": -6}, "measured": ["Measured on Cu3Pt (disordered fcc (A1), Fm-3m): band gap 0 eV (metallic, no gap).", "Measured on Cu3Pt (Pm-3m): formation enthalpy -43.2 kJ/mol.", "Measured on Cu3Pt (Pm-3m): formation enthalpy -43.2 kJ/mol, or -0.112 eV per atom."], "notes_on_the_results": {"notes": ["The crystal lies 16 meV per atom above another structure of this formula, one built by analogy with a form of PdCu₃, in space group P4/mmm. That structure has a formation energy of −0.160 eV per atom and 12.5 Å³ per atom, and is listed with 28 atoms in its primitive cell. On its own mesh of k-points, that structure's gap is zero in r²SCAN.", "Another structure of this formula, one from the Materials Project in space group Pm-3m, lies 15 meV per atom below the crystal.", "No lower state came from starting with parallel spins."]}, "run_times": {"relaxation_and_ground_state": ["Our DFT code, r²SCAN single point, 4 runs (4 atoms): from 6 s (200 k-points, spin-polarised) to 9 s (600 k-points, spin-polarised, light settings) on 4 vCPUs (Intel Xeon), summing to 28 s.", "Our DFT code, r²SCAN relaxation (4 atoms, 800 k-points, 6 steps): 12 s on 4 vCPUs (Intel Xeon).", "Our DFT code, r²SCAN relaxation (4 atoms, 4,500 k-points, 6 steps): 16 s on 16 vCPUs (Intel Xeon).", "Our DFT code, r²SCAN single point with band energies (4 atoms, 864 k-points, bands at 336 k-points): 15 s on 4 vCPUs (Intel Xeon).", "Our DFT code, r²SCAN single point with density of states (4 atoms, 3,456 k-points): 25 s on 4 vCPUs (Intel Xeon).", "Our DFT code, r²SCAN+SOC single point with density of states (4 atoms, 3,456 k-points): 29 s on 16 vCPUs (Intel Xeon).", "Together these used 17 vCPU-minutes."]}}